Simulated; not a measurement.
{"material": "amorphous SiO₂/largely crystalline HfO₂ with an oxide layer of 50% Ce and 50% Ga", "family": "dipole layers between amorphous silica and largely crystalline hafnia", "design": {"dopant": "Ce", "codopant": "Ga", "share": 50}, "added_cations_1e14_per_cm2": {"Ce": 3.63, "Ga": 3.63}, "method": "Learned potentials made this structure. NEP89 quenched the two films, and PET-MAD relaxed them, and then, with every mass set to 25 u, melted the middle of the stack at 5000 K, held it at 3200 K for 4.5 ps, cooled it to 1400 K in 9 ps and then to 100 K, and relaxed it. r²SCAN at 500 eV (PAW, Γ point, dipole correction) then relaxed it for up to 12 steps, towards 0.12 eV/Å. Atoms tagged 0 stayed where the potentials put them, and those tagged 2 moved as one body. The undoped stacks' and crystalline oxides' values were calculated beforehand in the DFT code, with the same PAW files. A threshold shift is the vacuum step of a blank, which is the same stack with a layer of HfO₂, less this stack's.", "check_against_measurements": "This method missed its check: for six elements, differences between mean shifts were 0.32 V off, where 0.25 was allowed and predicting no change gives 0.44. That supports a large change's direction, and not its size. The other quantities are unchecked. No measured shift was compared for Ce. No measured shift was compared for Ga.", "limits": "There is no silicon channel, gate metal or fixed charge, and the layer was put at the interface by hand. The potentials have no explicit long-range electrostatics. PET-MAD's energies favour large dipoles more than r²SCAN's do, so it probably exaggerates differences between layers. The slab's free faces can set its gap. The melt's height is fixed by an assumed volume for each oxide, which the added thickness mostly repeats.", "note": "This is one small glass. Its step scatters from glass to glass by 0.6 to 1.2 V, depending on the layer, so only the mean of many is a prediction. A state's shares are as the DFT code divides it among the atoms, and another division would give other shares.", "zero_of_the_shifts": "The blank only adds HfO₂ to HfO₂, which should shift nothing, yet its vacuum step lies 0.26 ± 0.05 V from that of the stack with no layer, for an unknown cause. So the zero of these shifts is unsure by about that much, and those from the blank were mostly more negative than the measured ones. This layer's mean shift is negative from the blank and positive from the stack with no layer, so the calculation doesn't show which way it moves a threshold.", "threshold_shift_of_all_cells_V": {"mean": -0.253, "standard_error": 0.059, "cells": 126, "mean_from_the_stack_with_no_layer": 0.024}, "r2SCAN": {"vacuum_step_hafnia_less_silica_eV": -1.212, "slab_gap_eV": 1.755, "highest_filled_state_shares": {"O": 0.93, "Si": 0.0, "Hf": 0.03, "Ga": 0.01, "Ce": 0.02}, "lowest_empty_state_shares": {"O": 0.03, "Si": 0.0, "Hf": 0.0, "Ga": 0.0, "Ce": 0.97}, "threshold_shift_V": -0.787, "largest_force_left_eV_per_angstrom": 0.084, "dopants": {"Ce": {"effective_coordination_number": 4.05, "oxygen_bond_angstrom": 2.164, "share_of_its_oxygens_on_Si": 0.44, "share_of_its_oxygens_on_Hf": 0.44}, "Ga": {"effective_coordination_number": 4.37, "oxygen_bond_angstrom": 1.894, "share_of_its_oxygens_on_Si": 0.06, "share_of_its_oxygens_on_Hf": 0.83}}, "Si_O_Si_bridges": 43, "oxygens_on_one_Si": 10, "O_O_bonds": 0}, "HSE06_on_that_structure": {"vacuum_step_hafnia_less_silica_eV": -1.264, "slab_gap_eV": 3.312}, "structure_from_the_learned_potentials": {"cell_angstrom": [10.5, 10.5, 29.0], "elements": "O O O O Si O O Si O O O Si O O Si O O Si O O O O O O O O O O Si O Si O Si O O Si O Si O O O O Si O Si O O Si O O Si Si Si O O Si O O O O O Si Si O Si Si O Si Si Si O O O O O O O O O O O Hf Hf O Hf Hf O O O O O O O O O O O O O Hf O Hf O Hf O O O Hf O O O O Hf O O O O O Hf O Hf O Hf Hf Hf Hf Hf Hf Hf Hf O O O Hf Hf O O Hf O O O Hf O Hf Ga O Ce O O O Ce Ce Ce Ga O O Ga O O O O O O O Ga O", "tags": "1011110101001111001100110100100110001000100101010101011100000001010010011121111122212121112221212222221212111222111122121121111121221222222211121111111111111111111111", "positions_angstrom": [[1.297, 1.871, 9.982], [8.316, 8.392, 5.474], [4.579, 5.924, 12.631], [1.57, 8.643, 13.916], [10.394, 3.018, 14.089], [10.378, 2.961, 12.405], [6.318, 6.711, 5.295], [4.677, 0.255, 12.602], [1.421, 1.264, 5.549], [6.525, 0.204, 10.234], [6.534, 1.057, 5.974], [5.37, 5.598, 5.987], [4.274, 9.039, 9.891], [4.128, 5.455, 9.852], [8.668, 8.604, 11.526], [0.07, 4.507, 14.685], [9.181, 1.003, 5.615], [1.27, 0.757, 8.846], [8.142, 9.995, 12.234], [8.12, 2.026, 11.36], [0.269, 9.429, 5.75], [5.67, 9.144, 5.782], [7.776, 7.316, 12.102], [2.864, 7.416, 8.771], [2.613, 5.385, 7.59], [6.399, 5.372, 10.874], [7.86, 4.992, 8.151], [8.038, 2.604, 7.332], [4.834, 5.026, 11.271], [3.978, 0.631, 5.75], [2.709, 4.539, 6.206], [8.92, 6.134, 10.12], [2.69, 8.602, 9.832], [3.137, 3.019, 6.503], [5.168, 0.045, 8.047], [8.206, 8.943, 8.374], [1.56, 9.726, 9.428], [0.126, 0.5, 6.133], [1.202, 4.577, 5.614], [2.591, 0.856, 7.919], [3.527, 0.943, 13.49], [9.595, 8.329, 7.795], [6.825, 8.054, 6.056], [2.171, 4.278, 12.615], [2.78, 1.459, 6.418], [4.22, 0.701, 11.001], [8.992, 4.563, 5.812], [7.849, 5.853, 11.328], [10.44, 6.802, 5.821], [4.411, 3.481, 11.443], [10.389, 5.257, 6.294], [1.18, 8.908, 12.351], [3.793, 6.082, 8.431], [10.186, 8.371, 11.941], [9.506, 3.658, 9.936], [7.239, 0.726, 11.59], [3.939, 5.173, 5.318], [8.042, 10.459, 7.808], [7.034, 8.044, 7.685], [0.086, 0.824, 7.745], [4.993, 6.322, 7.387], [9.786, 8.22, 6.18], [7.77, 4.099, 6.802], [8.338, 8.83, 9.967], [9.235, 4.966, 9.021], [5.013, 10.436, 9.685], [6.305, 4.276, 6.143], [5.329, 0.082, 6.424], [9.112, 3.297, 11.466], [7.97, 1.132, 6.697], [10.423, 5.112, 7.929], [2.219, 8.174, 11.333], [2.28, 4.525, 16.52], [1.552, 8.121, 18.041], [5.665, 7.055, 23.651], [10.118, 7.057, 20.006], [4.415, 3.623, 19.986], [6.844, 0.264, 19.277], [4.463, 0.034, 20.098], [7.642, 0.336, 16.695], [8.428, 1.803, 21.888], [1.708, 8.8, 23.277], [4.294, 0.052, 22.178], [9.78, 9.296, 17.818], [9.541, 3.553, 22.178], [5.797, 5.182, 19.526], [5.706, 5.298, 21.695], [4.701, 5.072, 17.747], [7.421, 5.628, 18.346], [10.13, 4.781, 17.797], [8.107, 7.049, 23.703], [2.855, 0.051, 23.702], [3.179, 5.302, 21.889], [4.125, 1.787, 18.044], [0.414, 7.053, 23.649], [9.675, 3.643, 20.06], [5.665, 3.551, 23.652], [0.457, 8.799, 21.692], [2.856, 3.551, 23.705], [1.707, 5.301, 23.277], [8.106, 0.05, 23.701], [6.96, 8.8, 23.278], [4.94, 6.981, 20.032], [1.708, 1.799, 23.277], [2.334, 5.707, 18.83], [0.456, 5.302, 21.691], [9.681, 0.04, 20.059], [0.416, 8.928, 19.51], [7.14, 8.36, 18.342], [3.178, 1.802, 21.888], [8.43, 8.8, 21.888], [8.427, 5.302, 21.887], [7.739, 7.217, 16.855], [1.638, 6.827, 15.909], [4.257, 8.491, 17.938], [10.272, 10.109, 15.092], [8.106, 3.553, 23.705], [5.706, 1.793, 21.695], [3.185, 6.913, 17.374], [0.455, 1.792, 21.693], [2.955, 3.64, 18.251], [9.645, 7.024, 16.259], [6.958, 1.799, 23.279], [5.542, 8.876, 19.4], [1.731, 0.24, 14.38], [0.524, 5.242, 19.615], [0.438, 1.845, 19.474], [8.365, 3.653, 18.206], [4.293, 3.552, 22.181], [5.52, 1.727, 19.572], [2.856, 7.051, 23.702], [5.706, 8.799, 21.695], [1.674, 0.082, 19.321], [9.544, 0.052, 22.176], [6.958, 5.301, 23.279], [3.178, 8.801, 21.888], [0.415, 3.553, 23.647], [4.293, 7.053, 22.178], [5.666, 0.052, 23.651], [0.414, 0.051, 23.649], [1.27, 2.176, 14.339], [0.537, 8.565, 16.27], [4.92, 9.212, 12.964], [9.544, 7.052, 22.176], [0.409, 5.4, 16.245], [8.438, 4.604, 12.18], [5.684, 7.446, 14.08], [4.144, 6.901, 15.43], [7.131, 3.329, 16.728], [6.161, 0.987, 12.786], [8.171, 0.274, 14.869], [2.448, 2.458, 11.764], [2.977, 5.085, 14.414], [8.46, 0.096, 18.385], [2.218, 10.109, 16.273], [7.214, 8.499, 15.237], [2.668, 0.567, 17.8], [6.691, 6.007, 15.636], [1.677, 3.486, 19.818], [4.588, 4.012, 14.997], [6.89, 3.329, 19.547], [1.591, 2.123, 17.76], [9.304, 1.822, 18.229], [9.076, 2.212, 14.527], [5.831, 4.476, 16.238], [1.238, 0.041, 12.354]]}, "structure_after_r2SCAN": {"cell_angstrom": [10.5, 10.5, 29.0], "elements": "O O O O Si O O Si O O O Si O O Si O O Si O O O O O O O O O O Si O Si O Si O O Si O Si O O O O Si O Si O O Si O O Si Si Si O O Si O O O O O Si Si O Si Si O Si Si Si O O O O O O O O O O O Hf Hf O Hf Hf O O O O O O O O O O O O O Hf O Hf O Hf O O O Hf O O O O Hf O O O O O Hf O Hf O Hf Hf Hf Hf Hf Hf Hf Hf O O O Hf Hf O O Hf O O O Hf O Hf Ga O Ce O O O Ce Ce Ce Ga O O Ga O O O O O O O Ga O", "tags": "1011110101001111001100110100100110001000100101010101011100000001010010011121111122212121112221212222221212111222111122121121111121221222222211121111111111111111111111", "positions_angstrom": [[1.296, 1.904, 9.939], [8.316, 8.392, 5.474], [4.607, 6.06, 12.503], [1.459, 8.691, 13.868], [10.48, 3.196, 13.867], [10.434, 2.996, 12.215], [6.318, 6.711, 5.295], [4.66, 0.388, 12.506], [1.421, 1.264, 5.549], [6.519, 0.163, 10.208], [6.534, 1.057, 5.974], [5.37, 5.598, 5.987], [4.257, 9.059, 9.917], [4.119, 5.396, 9.818], [8.644, 8.586, 11.518], [0.149, 4.739, 14.271], [9.181, 1.003, 5.615], [1.27, 0.757, 8.846], [8.068, 9.944, 12.243], [8.209, 1.91, 11.32], [0.269, 9.429, 5.75], [5.67, 9.144, 5.782], [7.81, 7.274, 12.104], [2.881, 7.417, 8.779], [2.613, 5.385, 7.59], [6.427, 5.444, 10.776], [7.86, 4.992, 8.151], [8.038, 2.604, 7.332], [4.889, 5.073, 11.222], [3.978, 0.631, 5.75], [2.709, 4.539, 6.206], [8.985, 6.115, 10.141], [2.684, 8.603, 9.834], [3.137, 3.019, 6.503], [5.168, 0.045, 8.047], [8.206, 8.943, 8.374], [1.558, 9.729, 9.431], [0.126, 0.5, 6.133], [1.202, 4.577, 5.614], [2.591, 0.856, 7.919], [3.522, 1.09, 13.379], [9.595, 8.329, 7.795], [6.825, 8.054, 6.056], [2.183, 4.474, 12.267], [2.78, 1.459, 6.418], [4.224, 0.805, 10.898], [8.992, 4.563, 5.812], [7.874, 5.826, 11.305], [10.44, 6.802, 5.821], [4.546, 3.524, 11.478], [10.389, 5.257, 6.294], [1.157, 8.946, 12.29], [3.793, 6.082, 8.431], [10.176, 8.407, 11.873], [9.443, 3.601, 9.84], [7.232, 0.687, 11.551], [3.939, 5.173, 5.318], [8.042, 10.459, 7.808], [7.034, 8.044, 7.685], [0.086, 0.824, 7.745], [4.993, 6.322, 7.387], [9.786, 8.22, 6.18], [7.77, 4.099, 6.802], [8.307, 8.803, 9.965], [9.235, 4.966, 9.021], [4.999, 10.445, 9.664], [6.305, 4.276, 6.143], [5.329, 0.082, 6.424], [9.1, 3.247, 11.368], [7.97, 1.132, 6.697], [10.423, 5.112, 7.929], [2.206, 8.157, 11.328], [2.147, 4.415, 16.117], [1.498, 8.169, 17.727], [5.517, 7.07, 23.217], [9.983, 7.05, 19.569], [4.312, 3.636, 19.569], [6.75, 0.269, 19.02], [4.317, 0.087, 19.669], [7.34, 0.364, 16.458], [8.279, 1.818, 21.455], [1.559, 8.815, 22.844], [4.146, 0.067, 21.744], [9.645, 9.271, 17.396], [9.393, 3.569, 21.744], [5.71, 5.191, 19.11], [5.558, 5.313, 21.261], [4.64, 5.086, 17.346], [7.371, 5.649, 17.99], [10.04, 4.782, 17.382], [7.959, 7.065, 23.27], [2.707, 0.066, 23.268], [3.03, 5.317, 21.456], [4.089, 1.803, 17.627], [0.266, 7.068, 23.216], [9.554, 3.642, 19.623], [5.517, 3.566, 23.219], [0.309, 8.815, 21.258], [2.707, 3.566, 23.271], [1.559, 5.316, 22.843], [7.958, 0.066, 23.268], [6.811, 8.815, 22.845], [4.756, 7.003, 19.503], [1.56, 1.814, 22.844], [2.232, 5.694, 18.41], [0.308, 5.317, 21.257], [9.539, 0.043, 19.634], [0.273, 8.92, 19.112], [7.094, 8.403, 18.035], [3.03, 1.818, 21.455], [8.281, 8.816, 21.454], [8.279, 5.317, 21.454], [7.816, 7.267, 16.582], [1.721, 6.838, 15.682], [4.142, 8.776, 17.588], [10.256, 10.32, 14.88], [7.958, 3.568, 23.271], [5.557, 1.808, 21.262], [3.225, 7.042, 17.169], [0.307, 1.807, 21.26], [2.856, 3.613, 17.832], [9.693, 7.05, 15.886], [6.81, 1.814, 22.846], [5.472, 8.951, 19.049], [1.703, 0.424, 14.241], [0.427, 5.239, 19.198], [0.339, 1.833, 19.039], [8.294, 3.655, 17.781], [4.144, 3.568, 21.748], [5.439, 1.771, 19.166], [2.707, 7.066, 23.269], [5.558, 8.814, 21.261], [1.554, 0.063, 19.015], [9.396, 0.067, 21.742], [6.81, 5.316, 22.846], [3.03, 8.816, 21.454], [0.267, 3.568, 23.213], [4.145, 7.068, 21.745], [5.517, 0.067, 23.217], [0.266, 0.067, 23.216], [1.363, 2.378, 14.128], [0.57, 8.606, 15.905], [4.878, 9.342, 12.827], [9.396, 7.067, 21.742], [0.416, 5.474, 15.922], [8.378, 4.512, 12.113], [5.722, 7.595, 13.923], [4.181, 6.981, 15.27], [7.074, 3.348, 16.282], [6.159, 1.085, 12.705], [8.201, 0.555, 14.776], [2.498, 2.617, 11.628], [2.942, 5.247, 14.173], [8.321, 0.053, 18.058], [2.221, 10.111, 16.01], [7.262, 8.572, 15.035], [2.721, 0.462, 17.591], [6.721, 6.084, 15.348], [1.556, 3.483, 19.386], [4.534, 4.09, 14.64], [6.793, 3.342, 19.096], [1.563, 2.019, 17.401], [9.195, 1.798, 17.77], [9.176, 2.457, 14.434], [5.801, 4.545, 15.844], [1.269, 0.067, 12.255]]}, "run_times": ["melt and quench of 2 cells with the learned potential PET-MAD, 64 runs (166 atoms): 2,570 to 5,156 s each on 4 vCPUs (AMD EPYC, Intel Xeon).", "r²SCAN relaxation, 128 runs (166 atoms): 388 to 4,850 s each on 16 vCPUs (AMD EPYC, Intel Xeon).", "HSE06 single point, 4 runs (166 atoms): 879 to 1,239 s each on 16 vCPUs (AMD EPYC, Intel Xeon)."]}